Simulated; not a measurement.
{"molecule": "TaO2H", "what": "How hydridodioxotantalum ionises, takes up an electron and breaks into ions, in the gas", "formula": "HO2Ta", "about": "Each species is calculated as one molecule in vacuum, in its lowest form found. Molecules are chosen to fill series, and some have never been made.", "series": ["The ions of MO2H, in the gas", "The ions of TaO2X, in the gas", "The ions of TaOₙH, in the gas", "Ions by the loss of O from MO2H, in the gas", "Ions by the loss of O from TaO2X, in the gas", "Ions by the loss of H from MO2H, in the gas", "Ions by the loss of X from TaO2X, in the gas", "Ions by the loss of H from TaOₙH, in the gas"], "method": {"program": "PySCF 2.15.1, with density fitting. Our own code converges most of its orbitals, by direct minimisation, moves the atoms, and does some of its sums in a faster order.", "structures": "Relaxed in ωB97X-D3(BJ) and def2-TZVP (def2-SVP on C and H past 12 atoms), with core potentials beyond Kr, and with diffuse s and p functions for an anion. Differences of its forces gave the harmonic vibrations. Hirshfeld's charges and spins rest on spherical, spin-restricted Hartree–Fock atoms in their ground configurations, with fractional fillings.", "search": "A neutral's shapes, conformers and spins were searched with the learned potential OrbMol-v2, and then with DFT. Each ion was relaxed in its likely spins, first in def2-SVP, from the neutral's structure, from forms that the potential proposed and, with up to 8 atoms, from stretched and bent ones. It's the lowest form that any start reached, even if its bonds changed. Other isomers weren't searched for, and may lie lower.", "energies": "Differences of single points on those structures, with all electrons and scalar relativity (X2C), in x2c-TZVPPall with diffuse s, p and d functions (on H, x2c-TZVPall with a diffuse s). Each electronic state is the lowest found in ωB97X-D3(BJ), and the other methods start from it. Open shells are unrestricted, and so is a singlet where that was found to lower it. The main method is ωB97M-V, whose VV10 term is added after convergence, and B2GP-PLYP is a double hybrid. Each species has the spin that is lowest in ωB97M-V, unless all three other functionals put another lower. PBE0, and r²SCAN more so, tend to spread a hole or an extra electron too widely, which makes such ions too stable. An anion counts only if it holds its electron, in ωB97M-V and at its own structure, since the energy of one that doesn't depends on the basis.", "CCSD(T)": "On BHandHLYP's determinant of the same state, in x2c-QZVPPall with diffuse s to f functions (on H, x2c-TZVPPall with diffuse s and p). The empty orbitals are cut to the natural ones with fillings over about 10⁻⁴, and MP2 adds the rest. The valence is correlated, with the outer core of groups 1 to 12 and the filled d shell of groups 13 and 14. It isn't extrapolated to a complete basis.", "shared_terms": "Every method's value includes the same spin–orbit shift, from two-component X2C with Boettger's screening, in a split-valence basis, with 30% exact and 70% non-collinear Slater exchange, whose spin part is scaled where a transition metal's spin would otherwise change. In tests that scaling itself lowered a state by up to 0.14 eV (2% of an ionisation energy), and which states had it isn't recorded. The shift can also miss much of a degenerate level's lowering, which matters most in small radicals of heavy metals. Adiabatic values and thresholds are for 0 K, with the same unscaled zero-point energies. Vertical ones have none. An affinity is positive where the anion lies below the neutral."}, "checks_against_measurements": ["On 24 measured vertical ionisation energies of transition metals' compounds (d⁰ and d¹⁰ halides and oxides, metallocenes and two carbonyls), ωB97M-V is off by a mean of 0.22 eV (2.3%), which passes the limit of 5% that was set beforehand, as do its trends. It had no case like this one, so this counts as unchecked.", "On 23 measured adiabatic ionisation energies of transition metals' compounds (small oxides, carbonyls, Cp compounds and three monofluorides), ωB97M-V is off by a mean of 0.22 eV (2.9%), which passes the limit of 5% that was set beforehand, as do its trends. It had no case like this one, so this counts as unchecked.", "On 36 measured adiabatic electron affinities of transition metals' compounds (mostly oxides and carbonyls, with only two halides), ωB97M-V is off by a mean of 0.20 eV (9.8%), which passes the limit of 12% that was set beforehand, as do its trends. It had no case like this one, so this counts as unchecked.", "On 14 measured vertical detachment energies (two thirds of them of metal halides' closed-shell anions), ωB97M-V is off by a mean of 0.13 eV (2.7%), but that is too few to judge. It gave no value for 1 more. Its mean signed error is -2.0%, and its largest is 0.22 eV. Its differences between related molecules are 17% off, and 5 of the 5 that are clearly not zero have the right sign. The other methods' mean errors are PBE0-D3(BJ) 11.1% on 14, r²SCAN-D4 15.0% on 14, B2GP-PLYP-D3(BJ) 5.4% on 14, CCSD(T) 1.2% on 14.", "On 16 measured thresholds of dissociative ionisation (of halomethanes, three hydrides and three carbonyls), ωB97M-V is off by a mean of 0.25 eV (2.1%), which passes the limit of 3% that was set beforehand, as do its trends. It had no case like this one, so this counts as unchecked.", "Vertical affinities and the other thresholds have no check of their own."], "check_of_the_search": "120 of these molecules, of up to 25 atoms, were drawn at random and calculated again from other starts, with twice the search. Of 63 main-group ones, 59 kept their ionisation energies and adiabatic affinity within 0.05 eV (about 0.5% of an ionisation energy), and in 1 a value changed by over 0.2 eV or only one search found the ion. Of 57 with a transition metal, 54 kept their ionisation energies and adiabatic affinity within 0.05 eV (about 0.5% of an ionisation energy), and in none a value changed by over 0.2 eV or only one search found the ion.", "check_in_a_second_code": "Psi4 1.11 repeated ωB97M-V's single points for 56 small molecules drawn at random, from its own first guess and with no search for the electronic state. Of 99 adiabatic ionisation energies and affinities, 88 agree within 0.02 eV (about 0.2% of an ionisation energy, or 1% of an affinity), and 9 differ by over 0.1 eV. In 8 of those Psi4's total energies are the higher, as they would be if it stopped in a higher state. The median difference is 0.3 meV. ", "doubts": ["Some of these results are doubtful; see the notes after them."], "ionisation": {"vertical_ionisation_energy": {"eV": {"ωB97M-V": 10.64, "PBE0-D3(BJ)": 10.48, "r²SCAN-D4": 10.42, "B2GP-PLYP-D3(BJ)": 10.94, "CCSD(T)": 10.69}, "agreement": "They agree on its sign, and span 0.52 eV (5% of ωB97M-V's).", "of_which_eV": {"spin–orbit": 0.0}}, "adiabatic_ionisation_energy": {"the_ion_is": "rearranged", "eV": {"ωB97M-V": 7.87, "PBE0-D3(BJ)": 7.84, "r²SCAN-D4": 7.94, "B2GP-PLYP-D3(BJ)": 8.0, "CCSD(T)": 7.99}, "agreement": "They agree on its sign, and span 0.16 eV (2% of ωB97M-V's).", "of_which_eV": {"zero-point": 0.12, "spin–orbit": 0.02}}, "the_ion's_relaxation_from_the_neutral's_structure_in_ωB97M-V_eV": -2.9, "the_orbital_that_is_emptied_in_ωB97M-V": {"percent_on": {"O 2p": 98}, "rms_radius_Å": 1.6, "without_that_electron_it_is_a": "doublet"}, "notes": ["TaO2H⁺ has 1 new O–H contact at a bonding distance (0.97 Å).", "A spectrum is unlikely to show the adiabatic value, since that form is so unlike the neutral, and a barrier may lie between them.", "In the search's def2-SVP, the lowest form with the neutral's bonds is a doublet 2.8 eV higher, which may not be a minimum."]}, "attachment": {"vertical_electron_affinity": {"eV": {"ωB97M-V": 2.09, "PBE0-D3(BJ)": 2.11, "r²SCAN-D4": 2.11, "B2GP-PLYP-D3(BJ)": 1.97, "CCSD(T)": 2.06}, "agreement": "They agree on its sign, and span 0.14 eV (7% of ωB97M-V's).", "of_which_eV": {"spin–orbit": 0.02}}, "adiabatic_electron_affinity": {"eV": {"ωB97M-V": 2.23, "PBE0-D3(BJ)": 2.2, "r²SCAN-D4": 2.21, "B2GP-PLYP-D3(BJ)": 2.12, "CCSD(T)": 2.21}, "agreement": "They agree on its sign, and span 0.11 eV (5% of ωB97M-V's).", "of_which_eV": {"zero-point": 0.04, "spin–orbit": 0.0}}, "anion's_vertical_detachment_energy": {"eV": {"ωB97M-V": 2.44, "PBE0-D3(BJ)": 2.45, "r²SCAN-D4": 2.46, "B2GP-PLYP-D3(BJ)": 2.29, "CCSD(T)": 2.36}, "agreement": "They agree on its sign, and span 0.17 eV (7% of ωB97M-V's).", "of_which_eV": {"spin–orbit": 0.02}}, "the_ion's_relaxation_from_the_neutral's_structure_in_ωB97M-V_eV": -0.13, "the_extra_electron's_orbital_in_the_relaxed_anion_in_ωB97M-V": {"percent_on": {"Ta 5d": 44, "Ta 6s": 32, "O 2p": 5, "beyond the free atoms' filled and partly filled shells": 15}, "rms_radius_Å": 1.7, "without_that_electron_it_is_a": "singlet"}}, "breaking": {"a_threshold_is": "The least energy that an electron has to bring, for two parts at rest in their lowest forms. An ion can appear later than that, since no barrier or rate of breaking is calculated, and attachment happens only at the molecule's resonances, which aren't calculated either. A negative threshold means that the step gives out energy. To break a bond into neutrals or an ion pair, an electron usually has to excite the molecule first, which can take several eV more than the energy given. Only the breaks that are listed were calculated, and another, such as one within a ligand or the loss of H2 or HX, may need less.", "breaks": [{"parts": [{"species": "Ta(O)H", "name": "hydridooxotantalum", "spins": {"Ta(O)H": "triplet", "Ta(O)H⁺": "doublet", "Ta(O)H⁻": "doublet"}, "in_ωB97M-V_eV": {"adiabatic ionisation energy": 7.74, "adiabatic electron affinity": 1.37}}, {"species": "O", "name": "oxygen atom", "spins": {"O": "triplet", "O⁺": "quartet", "O⁻": "doublet"}, "in_ωB97M-V_eV": {"adiabatic ionisation energy": 13.79, "adiabatic electron affinity": 1.47}}], "thresholds": [{"bond dissociation energy at 0 K": "TaO2H → Ta(O)H + O", "eV": {"ωB97M-V": 7.15, "PBE0-D3(BJ)": 7.03, "r²SCAN-D4": 7.3, "B2GP-PLYP-D3(BJ)": 7.4, "CCSD(T)": 7.31}, "agreement": "They agree on its sign, and span 0.37 eV (5% of ωB97M-V's).", "of_which_eV": {"zero-point": -0.12, "spin–orbit": 0.02}}, {"dissociative ionisation": "e⁻ + TaO2H → Ta(O)H⁺ + O + 2 e⁻", "eV": {"ωB97M-V": 14.88, "PBE0-D3(BJ)": 14.85, "r²SCAN-D4": 15.14, "B2GP-PLYP-D3(BJ)": 15.01, "CCSD(T)": 14.96}, "agreement": "They agree on its sign, and span 0.29 eV (2% of ωB97M-V's).", "of_which_eV": {"zero-point": -0.1, "spin–orbit": 0.01}, "dissociation_energy_of_TaO2H⁺_into_these_in_ωB97M-V_eV": 7.01}, {"dissociative ionisation": "e⁻ + TaO2H → Ta(O)H + O⁺ + 2 e⁻", "eV": {"ωB97M-V": 20.93, "PBE0-D3(BJ)": 20.86, "r²SCAN-D4": 20.99, "B2GP-PLYP-D3(BJ)": 21.04, "CCSD(T)": 20.82}, "agreement": "They agree on its sign, and span 0.22 eV (1% of ωB97M-V's).", "of_which_eV": {"zero-point": -0.12, "spin–orbit": 0.02}, "dissociation_energy_of_TaO2H⁺_into_these_in_ωB97M-V_eV": 13.06}, {"dissociative attachment": "e⁻ + TaO2H → Ta(O)H⁻ + O", "eV": {"ωB97M-V": 5.78, "PBE0-D3(BJ)": 5.8, "r²SCAN-D4": 6.11, "B2GP-PLYP-D3(BJ)": 6.18, "CCSD(T)": 5.82}, "agreement": "They agree on its sign, and span 0.40 eV (7% of ωB97M-V's).", "of_which_eV": {"zero-point": -0.14, "spin–orbit": -0.05}, "dissociation_energy_of_TaO2H⁻_into_these_in_ωB97M-V_eV": 8.01}, {"dissociative attachment": "e⁻ + TaO2H → Ta(O)H + O⁻", "eV": {"ωB97M-V": 5.68, "PBE0-D3(BJ)": 5.66, "r²SCAN-D4": 5.81, "B2GP-PLYP-D3(BJ)": 6.02, "CCSD(T)": 5.92}, "agreement": "They agree on its sign, and span 0.36 eV (6% of ωB97M-V's).", "of_which_eV": {"zero-point": -0.12, "spin–orbit": 0.02}, "dissociation_energy_of_TaO2H⁻_into_these_in_ωB97M-V_eV": 7.91}, {"ion pair": "e⁻ + TaO2H → Ta(O)H⁺ + O⁻ + e⁻", "eV": {"ωB97M-V": 13.41, "PBE0-D3(BJ)": 13.48, "r²SCAN-D4": 13.65, "B2GP-PLYP-D3(BJ)": 13.63, "CCSD(T)": 13.56}, "agreement": "They agree on its sign, and span 0.24 eV (2% of ωB97M-V's).", "of_which_eV": {"zero-point": -0.1, "spin–orbit": 0.01}}]}, {"parts": [{"species": "TaO2", "name": "tantalum dioxide", "spins": {"TaO2": "doublet", "TaO2⁺": "singlet", "TaO2⁻": "singlet"}, "in_ωB97M-V_eV": {"adiabatic ionisation energy": 8.6, "adiabatic electron affinity": 2.3}}, {"species": "H", "name": "hydrogen atom", "spins": {"H": "doublet", "H⁺": "singlet", "H⁻": "singlet"}, "in_ωB97M-V_eV": {"adiabatic ionisation energy": 13.45, "adiabatic electron affinity": 0.76}}], "thresholds": [{"bond dissociation energy at 0 K": "TaO2H → TaO2 + H", "eV": {"ωB97M-V": 3.09, "PBE0-D3(BJ)": 2.9, "r²SCAN-D4": 2.94, "B2GP-PLYP-D3(BJ)": 2.93, "CCSD(T)": 3.02}, "agreement": "They agree on its sign, and span 0.19 eV (6% of ωB97M-V's).", "of_which_eV": {"zero-point": -0.19, "spin–orbit": 0.01}}, {"dissociative ionisation": "e⁻ + TaO2H → TaO2⁺ + H + 2 e⁻", "eV": {"ωB97M-V": 11.69, "PBE0-D3(BJ)": 11.61, "r²SCAN-D4": 11.68, "B2GP-PLYP-D3(BJ)": 11.49, "CCSD(T)": 11.58}, "agreement": "They agree on its sign, and span 0.20 eV (2% of ωB97M-V's).", "of_which_eV": {"zero-point": -0.18, "spin–orbit": 0.0}, "dissociation_energy_of_TaO2H⁺_into_these_in_ωB97M-V_eV": 3.82}, {"dissociative ionisation": "e⁻ + TaO2H → TaO2 + H⁺ + 2 e⁻", "eV": {"ωB97M-V": 16.54, "PBE0-D3(BJ)": 16.53, "r²SCAN-D4": 16.55, "B2GP-PLYP-D3(BJ)": 16.51, "CCSD(T)": 16.63}, "agreement": "They agree on its sign, and span 0.12 eV (1% of ωB97M-V's).", "of_which_eV": {"zero-point": -0.19, "spin–orbit": 0.01}, "dissociation_energy_of_TaO2H⁺_into_these_in_ωB97M-V_eV": 8.67}, {"dissociative attachment": "e⁻ + TaO2H → TaO2⁻ + H", "eV": {"ωB97M-V": 0.79, "PBE0-D3(BJ)": 0.83, "r²SCAN-D4": 1.02, "B2GP-PLYP-D3(BJ)": 0.78, "CCSD(T)": 0.61}, "agreement": "They agree on its sign, and span 0.41 eV (52% of ωB97M-V's).", "of_which_eV": {"zero-point": -0.19, "spin–orbit": 0.02}, "dissociation_energy_of_TaO2H⁻_into_these_in_ωB97M-V_eV": 3.02}, {"dissociative attachment": "e⁻ + TaO2H → TaO2 + H⁻", "eV": {"ωB97M-V": 2.33, "PBE0-D3(BJ)": 2.31, "r²SCAN-D4": 2.26, "B2GP-PLYP-D3(BJ)": 2.42, "CCSD(T)": 2.3}, "agreement": "They agree on its sign, and span 0.16 eV (7% of ωB97M-V's).", "of_which_eV": {"zero-point": -0.19, "spin–orbit": 0.01}, "dissociation_energy_of_TaO2H⁻_into_these_in_ωB97M-V_eV": 4.56}, {"ion pair": "e⁻ + TaO2H → TaO2⁺ + H⁻ + e⁻", "eV": {"ωB97M-V": 10.93, "PBE0-D3(BJ)": 11.03, "r²SCAN-D4": 11.0, "B2GP-PLYP-D3(BJ)": 10.99, "CCSD(T)": 10.85}, "agreement": "They agree on its sign, and span 0.18 eV (2% of ωB97M-V's).", "of_which_eV": {"zero-point": -0.18, "spin–orbit": 0.0}}]}], "notes": ["In ωB97M-V the lowest dissociative ionisation here is e⁻ + TaO2H → TaO2⁺ + H + 2 e⁻, at 11.69 eV. It's the lowest in the other methods too.", "In ωB97M-V the lowest dissociative attachment here is e⁻ + TaO2H → TaO2⁻ + H, at 0.79 eV. It's the lowest in the other methods too."]}, "structures": [{"species": "TaO2H", "spin": "singlet", "starts_relaxed": {"by the learned potential": 16, "by DFT": 5}, "in_ωB97X-D3(BJ)": {"parts": [{"part": "Ta", "count": 1, "Hirshfeld_charge_e": 0.93}, {"part": "O", "count": 2, "distances_Å": {"Ta–O": 1.721}, "Hirshfeld_charge_e": -0.4}, {"part": "H", "count": 1, "distances_Å": {"Ta–H": 1.787}, "Hirshfeld_charge_e": -0.12}], "angles_degrees": {"H–Ta–O": [104], "O–Ta–O": [107]}, "zero_point_energy_eV": 0.331, "harmonic_wavenumbers_cm⁻¹": "333 463 653 973 1039 1880", "atoms_Å": "Ta 0.000 0.000 0.000; O 1.322 -0.917 -0.610; O 0.567 1.607 0.241; H -0.253 -0.635 1.651"}}, {"species": "TaO2H⁺", "spin": "doublet", "⟨S²⟩_in_ωB97M-V": 0.75, "starts_relaxed": {"by the learned potential": 20, "by DFT": 9}, "in_ωB97X-D3(BJ)": {"parts": [{"part": "Ta", "count": 1, "Hirshfeld_charge_e": 1.25, "Hirshfeld_spin": 1.01}, {"part": "O", "count": 1, "distances_Å": {"Ta–O": 1.819}, "Hirshfeld_charge_e": -0.24, "Hirshfeld_spin": 0.0}, {"part": "O", "count": 1, "distances_Å": {"Ta–O": 1.673}, "Hirshfeld_charge_e": -0.27, "Hirshfeld_spin": -0.01}, {"part": "H", "count": 1, "distances_Å": {"Ta–H": 2.636}, "Hirshfeld_charge_e": 0.26, "Hirshfeld_spin": 0.0}], "angles_degrees": {"H–Ta–O": [14, 92], "O–Ta–O": [106]}, "zero_point_energy_eV": 0.446, "harmonic_wavenumbers_cm⁻¹": "269 574 588 834 1102 3830", "atoms_Å": "Ta 0.000 0.000 0.000; O 0.275 -1.666 0.677; O 1.375 0.876 0.375; H 0.941 -2.171 1.163"}}, {"species": "TaO2H⁻", "spin": "doublet", "⟨S²⟩_in_ωB97M-V": 0.75, "starts_relaxed": {"by the learned potential": 20, "by DFT": 8}, "in_ωB97X-D3(BJ)": {"parts": [{"part": "Ta", "count": 1, "Hirshfeld_charge_e": 0.27, "Hirshfeld_spin": 0.98}, {"part": "O", "count": 2, "distances_Å": {"Ta–O": 1.762}, "Hirshfeld_charge_e": -0.53, "Hirshfeld_spin": 0.0}, {"part": "H", "count": 1, "distances_Å": {"Ta–H": 1.858}, "Hirshfeld_charge_e": -0.2, "Hirshfeld_spin": 0.02}], "angles_degrees": {"H–Ta–O": [111], "O–Ta–O": [112]}, "zero_point_energy_eV": 0.295, "harmonic_wavenumbers_cm⁻¹": "278 389 602 892 954 1647", "atoms_Å": "Ta 0.000 0.000 0.000; O 1.197 -0.994 -0.826; O 0.556 1.657 0.218; H -0.473 -0.756 1.630"}}], "notes_on_the_results": {"doubts": ["The singlet of Ta(O)H lies too close to its triplet to be sure of its spin.", "The quartet of Ta(O)H⁺ lies too close to its doublet to be sure of its spin.", "In the reference determinant of CCSD(T), Ta(O)H⁻ is a mixture of spins (⟨S²⟩ is 1.00, against 0.75 for a pure doublet), which makes CCSD(T) and B2GP-PLYP-D3(BJ) less sure.", "In the reference determinant of B2GP-PLYP-D3(BJ), TaO2H⁺ at the neutral's structure is a mixture of spins (⟨S²⟩ is 0.91, against 0.75 for a pure doublet), which makes B2GP-PLYP-D3(BJ) less sure."]}, "run_times": ["search over shapes, conformers and spins, with the learned potential OrbMol-v2, 3 runs (3 to 4 atoms): 12 to 14 s each on 4 vCPUs (AMD EPYC).", "ωB97X-D3(BJ) relaxations of a neutral species, with its vibrations, and its single points in four functionals and with spin–orbit coupling, and its ions at that structure, its Hartree–Fock orbitals and its dipole in small fields, in PySCF, 5 runs (1 to 4 atoms): 6 to 422 s each on 4 vCPUs (AMD EPYC).", "CCSD(T) in a quadruple-zeta basis, in PySCF, 6 runs (3 to 4 atoms): 43 to 410 s each on 8 vCPUs (AMD EPYC).", "search over the ions' shapes, conformers and spins, with the learned potential OrbMol-v2, 3 runs (3 to 4 atoms): 18 to 22 s each on 4 vCPUs (AMD EPYC).", "ωB97X-D3(BJ) relaxations of a cation, with its vibrations, and its single points in four functionals and with spin–orbit coupling, in PySCF, 5 runs (1 to 4 atoms): 4 to 336 s each on 4 vCPUs (AMD EPYC).", "ωB97X-D3(BJ) relaxations of an anion, with its vibrations, and its single points in four functionals and with spin–orbit coupling, in PySCF, 5 runs (1 to 4 atoms): 4 to 377 s each on 4 vCPUs (AMD EPYC, Intel Xeon).", "CCSD(T) in a quadruple-zeta basis, in PySCF, 9 runs (1 to 3 atoms): 4 to 273 s each on 4 vCPUs (AMD EPYC)."]}